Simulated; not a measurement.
{"formula": "AcBiTiO6", "space_group": "P-31c", "property": "electric field gradients and quadrupole couplings", "method": {"name": "r²SCAN", "program": "dft", "known_error": "In our tests on 74 crystals, 83 quadrupole couplings of various elements lay typically 10% from the measured ones, and within 25% four times in five, though small ones can be far off."}, "notes": ["The gradients are for atoms at rest. Vzz is the tensor's principal value of largest size. A coupling is the size of eQVzz/h, for the isotope's tabulated quadrupole moment Q (Stone, IAEA, INDC(NDS)-0833, 2021, and for Bi arXiv:2503.19488). The gradients are calculated with harder PAW data than usual, which can change the gradients at elements other than Bi by about a tenth.", "Spin–orbit coupling is left out, which can move the gradients at and beside Bi. In our tests it moved some heavy elements' by next to nothing, and Bi's in Bi₂Se₃ by over half.", "The remaining notes are on the crystal's structure and ground state.", "The gap in r²SCAN is typically 20 to 30% too narrow, by our tests."], "values": {"sites": {"Bi": {"Vzz_1e21_V_per_m2": 6.73, "asymmetry": 0.0, "Vzz_axis": "along c", "isotope": "209Bi", "quadrupole_coupling_size_MHz": 68.7, "highest_NQR_line_MHz": 11.4}, "Ac": {"Vzz_1e21_V_per_m2": -10.8, "asymmetry": 0.0}, "Ti": {"Vzz_1e21_V_per_m2": 0.17, "asymmetry": 0.0, "isotope": "49Ti", "quadrupole_coupling_size_MHz": 1.01, "highest_NQR_line_MHz": 0.217}, "O": {"Vzz_1e21_V_per_m2": 7.34, "asymmetry": 0.26, "isotope": "17O", "quadrupole_coupling_size_MHz": 4.54, "highest_NQR_line_MHz": 1.34}}}, "structure": {"cell": {"a": 5.389, "c": 10.711}, "sites": [["Bi", "2c", "1/3", "2/3", 0.25], ["Ac", "2b", 0, 0, 0], ["Ti", "2d", "2/3", "1/3", 0.25], ["O", "12i", 0.0171, 0.3858, 0.6442]], "relaxed_in": "r²SCAN", "starting_structure": "a calculated one from the Alexandria database"}, "ground_state": {"method": "r²SCAN", "program": "dft", "energy_above_hull_meV_per_atom": 39, "magnetic_order": "none"}, "notes_on_the_results": {"notes": ["By Löwdin's projections, Bi's p orbital along the axis of Vzz holds 0.54 electrons, and the two across it 0.56 each on average. These counts move charge from anions to cations, so they compare only between sites with like neighbours, and to about 0.03 electron. In our tests an imbalance of under 0.2 electron followed the gradient poorly."]}, "run_times": {"this_property": ["r²SCAN single point with electric field gradients (18 atoms, 196 k-points, 800 eV cutoff): 58 s on 4 vCPUs (Intel Xeon).", "r²SCAN single point (18 atoms, 196 k-points): 41 s on 4 vCPUs (Intel Xeon).", "Together these used 6.6 vCPU-minutes."]}}